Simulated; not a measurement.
{"formula": "Sc2MgAu4In", "space_group": "R-3m", "property": "Mössbauer parameters", "of": {"nucleus": "197Au"}, "method": {"name": "r²SCAN", "program": "dft", "known_error": "Those of linear gold(I) were 11 to 38% too small, and those of square-planar gold(III) up to 1.9 mm/s off, most of all where the measured one is near zero."}, "notes": ["Spin–orbit coupling is left out, which can move the gradients at and beside Au and In. In our tests it moved some heavy elements' by next to nothing, and Bi's in Bi₂Se₃ by over half.", "The line was fitted to shifts from −1.47 to +2.45 mm/s, so one outside that range may be further off."], "caution": "Some of these results are doubtful; see the notes after them.", "structure": {"cell": {"a": 4.726, "c": 23.285}, "sites": [["Sc", "6c", 0, 0, 0.2482], ["Mg", "3a", 0, 0, 0], ["Au", "6c", 0, 0, 0.1198], ["Au", "6c", 0, 0, 0.3703], ["In", "3b", 0, 0, 0.5]], "relaxed_in": "r²SCAN", "starting_structure": "a calculated one from the Alexandria database"}, "values": {"sites": {"Au1": {"isomer_shift_mm_per_s": null, "quadrupole_splitting_mm_per_s": 0.0, "Vzz_1e21_V_per_m2": -0.046, "asymmetry": 0, "Vzz_axis": "along c (along its bonds to Mg and Sc)"}, "Au2": {"isomer_shift_mm_per_s": null, "quadrupole_splitting_mm_per_s": 0.09, "Vzz_1e21_V_per_m2": 0.89, "asymmetry": 0, "Vzz_axis": "along c (along its bonds to In and Sc)"}}}, "ground_state": {"method": "r²SCAN", "program": "dft", "energy_above_hull_meV_per_atom": 17, "magnetic_order": "none"}, "notes_on_the_results": {"notes": ["The parameters are for atoms at rest. Velocities are for the γ ray of 77.3 keV. The splitting has the sign of eQVzz, for the ground level's tabulated quadrupole moment Q of +547 mb (Stone, IAEA, INDC(NDS)-0833, 2021). A site's number counts its element's sites in the structure's order.", "At Au1 the isomer shift comes out as +5.08 mm/s.", "At Au2 the isomer shift comes out as +4.72 mm/s.", "At Au2, a coarser mesh of k-points changes the quadrupole splitting by 0.01 mm/s.", "By Löwdin's projections in the DFT code, Au1's d orbitals hold 9.65 electrons, and dxy + dx²−y² − (dxz + dyz)/2 − dz² is −0.03, with z along the axis of Vzz; Au2's d orbitals hold 9.70 electrons, and dxy + dx²−y² − (dxz + dyz)/2 − dz² is +0.03, with z along the axis of Vzz. These counts move charge from anions to cations, so they compare only between sites with like neighbours, and to about 0.03 electron. A positive imbalance makes Vzz more positive, but uneven p orbitals, which aren't counted, often outweigh it.", "The isomer shift is against a source in Pt, from the density at the nucleus by a straight line that is fitted to the measured shifts of 12 sites. It misses those by nearly a fifth of their range, so the shift isn't given as a value."]}, "run_times": {"this_property": ["r²SCAN single point with electric field gradients (8 atoms, 2,916 k-points): 42 s on 4 vCPUs (Intel Xeon).", "r²SCAN single point with electric field gradients on a coarser k-mesh as a check (8 atoms, 1,372 k-points): 54 s on 4 vCPUs (Intel Xeon).", "r²SCAN single point (8 atoms, 784 k-points): 26 s on 4 vCPUs (AMD EPYC).", "Together these used 8.1 vCPU-minutes."]}}